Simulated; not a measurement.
{"formula": "Bi2ZnZrO6", "space_group": "R3", "property": "point defect", "of": {"defect": "N on O's site", "site": ["O", "9b", 0.0974, 0.7345, 0.2766]}, "method": {"name": "HSE06 supercell at one k-point, with the atoms held where r²SCAN left them after a search in PBEsol, and corrected for its size", "program": "VASP 6.6.1, with our DFT code for the band gap and the permittivities, and pydefect 0.10.1 for the correction"}, "notes": ["Only the nearest neighbours are listed, so longer bonds may be left out.", "In such a compound of Bi, HSE06's gap may be too wide as well as too narrow, and the levels' depths err with it.", "The remaining notes are on the crystal's structure and ground state.", "With spin–orbit coupling a gap in r²SCAN is usually too narrow, so it needn't be nearer the real one than the gap without."], "values": {"host_band_gap_eV": 4.26, "stable_charges": [1, 0, -1], "transition_levels": [{"charges": "+1/0", "above_valence_band_eV": 1.02, "below_conduction_band_eV": 3.24}, {"charges": "0/-1", "above_valence_band_eV": 1.34, "below_conduction_band_eV": 2.92}]}, "structure": {"cell": {"a": 5.761, "c": 14.417}, "sites": [["Bi", "3a", 0, 0, 0], ["Bi", "3a", 0, 0, 0.4999], ["Zn", "3a", 0, 0, 0.2215], ["Zr", "3a", 0, 0, 0.7154], ["O", "9b", 0.0991, 0.3549, 0.7763], ["O", "9b", 0.0974, 0.7345, 0.2766]], "relaxed_in": "r²SCAN", "starting_structure": "a calculated one from the Alexandria database"}, "ground_state": {"method": "r²SCAN", "program": "our DFT code", "energy_above_hull_meV_per_atom": 74, "magnetic_order": "none"}, "notes_on_the_results": {"notes": ["Charges from +1 to −1 were calculated, in a supercell of 60 atoms whose images lie 10.0 Å apart. There, at one mean-value k-point, away from Γ, VASP relaxed ten defect structures with PBEsol, and then, with r²SCAN, the best at each charge that the defect held. A relaxation stops, often at its first step in the second functional, once it is predicted to gain under 4 meV more in the first or 8 meV in the second, and that gain is counted. One that runs out of steps may have up to 50 meV left. The size correction (after Kumagai and Oba) uses a static permittivity of 26 to 39 by axis. Of two sites it is on the one that is lowest at a charge of −1, by 0.03 eV in PBEsol. Its other charges were started only there, and on another site its levels may differ.", "VASP then ran HSE06 on four of the defect's structures and on the perfect cell, with the atoms held. Those are the states that were stable in r²SCAN or might become so, and the hybrid hasn't tested any other charge. The valence-band top is the perfect cell's highest level, moved by r²SCAN's step from its k-point to the true top, and the gap of 4.3 eV is HSE06's by our DFT code. These values leave out spin–orbit coupling, which narrows the ground state's gap by 0.44 eV.", "As the Fermi level rises through the gap, the defect's charge goes from +1 to 0, then −1. (+1/0) lies 1.02 eV above the valence-band top and 3.24 eV below the conduction-band bottom. (0/−1) lies 1.34 eV above the valence-band top and 2.92 eV below the conduction-band bottom.", "Counting from the valence-band top, the study from r²SCAN's energies, in the same gap, has (+1/0) at 1.13 eV; (0/−1) at 1.43 eV.", "At a charge of −1, it has 1 Zn at 2.00 Å, 2 Bi at 2.22 to 2.26 Å and 1 Zr at 2.24 Å, where O had 1 Zn at 2.04 Å, 1 Zr at 2.20 Å and 2 Bi at 2.25 to 2.54 Å. At a charge of 0, with one unpaired electron and 59% of the atoms' spin on one N, it has 1 Zn at 2.01 Å, 2 Bi at 2.27 to 2.42 Å and 1 Zr at 2.33 Å, where O had 1 Zn at 2.04 Å, 1 Zr at 2.20 Å and 2 Bi at 2.25 to 2.54 Å. At a charge of +1, it has 1 Zn at 2.03 Å, 2 Bi at 2.20 to 2.32 Å and 1 Zr at 2.39 Å, where O had 1 Zn at 2.04 Å, 1 Zr at 2.20 Å and 2 Bi at 2.25 to 2.54 Å, and lies 0.3 Å off the site.", "The remaining notes are on the crystal's structure and ground state.", "Without spin–orbit coupling, a wide gap in r²SCAN of an oxide of Bi is typically within about 10% of the measured edge of absorption."], "on_the_method": {"known_error": "Only two deep acceptors' levels were checked, which were 0.06 and 0.13 eV deeper than measured."}}, "run_times": {"this_property": ["Our DFT code, r²SCAN single point (10 atoms, 4×4×4 k-mesh): 6 s on 4 vCPUs (AMD EPYC).", "Our DFT code, HSE06 single point with band energies (10 atoms, 50 k-points, bands at 2 k-points): 28 s on 16 vCPUs (Intel Xeon).", "Our DFT code, r²SCAN single point with band energies (10 atoms, 5×5×5 k-mesh, bands at 4 k-points): 9 s on 4 vCPUs (AMD EPYC).", "Our DFT code, r²SCAN DFPT Γ-point phonons, permittivity and Born charges with their ground state (10 atoms, 4×4×4 k-mesh, further k-points of its own for the field's response): 21 s on 16 vCPUs (AMD EPYC).", "pydefect, finite-size charge corrections, 18 runs: 2 to 4 s each on 4 vCPUs, summing to 49 s.", "Its runs, timed or not, include those on the perfect crystal, and the semilocal search for the defect's structures."]}}